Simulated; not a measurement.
{"formula": "BaScMg2", "space_group": "P4/mmm", "property": "Bader charges", "method": {"name": "r²SCAN, with Bader's analysis of the density", "program": "our DFT code", "known_error": "In our tests on over 100 crystals, our DFT code's and VASP's mean charges of an element differed by 0.01 e in the median, and by about 0.3 e at most, in perchlorates, where our DFT code's match a calculation with all the electrons."}, "notes": ["A Bader charge is not an oxidation state: in a salt it's usually smaller, and in an alloy it also counts how the atoms share the space.", "Our own script averages the atoms' charges, and gives any maximum of the density on a bond between two like atoms of a non-metal or metalloid to those atoms.", "Electrons between the atoms, as in an electride, count as an atom's unless the density has a maximum there."], "caution": "The crystal's structure or ground state is in some doubt; see the notes after the results.", "values": {"mean_charges_e": {"Ba": 0.79, "Sc": 0.72, "Mg": -0.76}, "mean_basin_volumes_Å3": {"Ba": 34.2, "Sc": 21.8, "Mg": 33.7}}, "structure": {"cell": {"a": 3.789, "c": 8.598}, "sites": [["Ba", "1a", 0, 0, 0], ["Sc", "1b", 0, 0, 0.5], ["Mg", "2h", 0.5, 0.5, 0.3081]], "relaxed_in": "r²SCAN", "starting_structure": "a calculated one from the Alexandria database"}, "ground_state": {"method": "r²SCAN", "program": "our DFT code", "energy_above_hull_meV_per_atom": 92, "magnetic_order": "ferromagnetic", "kind_of_order_is_decided_in_this_method": false}, "notes_on_the_results": {"notes": ["The remaining notes are on the crystal's structure and ground state.", "The magnetic order is undecided, since the lowest states are too close to rank with confidence. DFT often gives a metal weak moments that the real one lacks, so this one's may not be real."]}, "run_times": {"this_property": ["Our DFT code, r²SCAN single point with Bader charges (4 atoms, 1,800 k-points, spin-polarised): 49 s on 4 vCPUs (AMD EPYC)."]}}